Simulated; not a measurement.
{"formula": "K2NHS2O6", "space_group": "C2/c", "property": "dielectric response", "method": {"name": "r²SCAN perturbation theory, at 0 K", "program": "dft", "known_error": "In our tests against measurements, in r²SCAN, electronic permittivities of main-group and closed-shell compounds were typically 4% too high (65 crystals), but no tested crystal was molecular or hydrogen-bonded."}, "notes": ["Harmonic stretches of bonds to H lie several per cent above the real ones.", "The indices and the reflectance, at normal incidence, hold well below the gap and above the vibrations, and the polarisability is by Clausius and Mossotti's relation. A single permittivity is a mean over directions, and the single index and the reflectance follow from the mean electronic permittivity. The principal indices are listed lowest first, and the birefringence is their spread.", "Tensors have x along a and y in the plane of a and b, and a Born tensor is that of the atom at its site's listed position, with a row for each direction of the field. An element's sites are numbered in the structure's order.", "The listed frequencies are harmonic, at Γ and transverse, with each degenerate set given once, and a negative one is imaginary. Stability away from Γ wasn't calculated.", "The remaining notes are on the crystal's structure and ground state.", "A real form can lie above another if it is made at high pressure or temperature. DFT can also misrank two forms, as r²SCAN puts rutile above anatase, and hcp Co above bcc.", "The gap in r²SCAN is typically 20 to 30% too narrow, by our tests."], "caution": "Some of these results are doubtful; see the notes after them.", "values": {"static_permittivity": null, "electronic_permittivity": 2.32, "ionic_permittivity": null, "refractive_index": 1.52, "principal_refractive_indices": [1.507, 1.515, 1.544], "birefringence": 0.037, "reflectance_below_the_gap": 0.043, "electronic_polarisability_Å3_per_formula_unit": 12.1, "static_permittivity_tensor": null, "electronic_permittivity_tensor": [[2.35, 0, 0.04], [0, 2.27, 0], [0.04, 0, 2.33]], "born_charges_e": [{"site": "K", "mean": 1.26, "tensor": [[1.25, -0.09, -0.07], [-0.12, 1.29, 0.02], [-0.04, -0.03, 1.24]]}, {"site": "N", "mean": -1.46, "tensor": [[-1.79, 0, -0.66], [0, -1.15, 0], [-0.65, 0, -1.43]]}, {"site": "H", "mean": 0.37, "tensor": [[0.13, 0, -0.2], [0, 0.52, 0], [-0.24, 0, 0.47]]}, {"site": "S", "mean": 3.2, "tensor": [[3.27, -0.46, 0.13], [0, 2.95, 0.15], [0.11, -0.36, 3.39]]}, {"site": "O1", "mean": -1.33, "tensor": [[-1.05, -0.01, 0.21], [-0.11, -1.13, 0.28], [0.35, 0.52, -1.81]]}, {"site": "O2", "mean": -1.31, "tensor": [[-1.2, 0.49, 0.36], [0.3, -1.39, -0.45], [0.25, -0.28, -1.34]]}, {"site": "O3", "mean": -1.28, "tensor": [[-1.44, -0.5, -0.2], [-0.44, -1.41, -0.2], [-0.22, -0.23, -0.99]]}], "infrared_active_frequencies_cm-1": [-399, 68, 88, 102, 104, 125, 125, 133, 152, 154, 158, 172, 205, 320, 324, 334, 453, 533, 543, 557, 577, 593, 657, 822, 870, 1021, 1086, 1198, 1208, 1234, 1254, 1371, 3549], "permittivity_that_each_adds": null, "other_optical_frequencies_cm-1": [-379, 73, 76, 77, 100, 102, 105, 105, 117, 117, 127, 149, 154, 166, 171, 200, 319, 321, 332, 455, 526, 544, 553, 583, 598, 661, 831, 873, 1021, 1087, 1197, 1208, 1228, 1252, 1365, 3543], "highest_polar_longitudinal_frequency_cm-1": 3555}, "structure": {"cell": {"a": 12.408, "b": 7.608, "c": 7.069, "beta": 89.83}, "sites": [["K", "8f", 0.1568, 0.1355, 0.3615], ["N", "4e", 0, 0.5797, 0.25], ["H", "4e", 0, 0.4467, 0.25], ["S", "8f", 0.0996, 0.3245, 0.8674], ["O", "8f", 0.0536, 0.2351, 0.032], ["O", "8f", 0.1481, 0.1983, 0.7369], ["O", "8f", 0.1694, 0.4714, 0.9136]], "relaxed_in": "r²SCAN", "starting_structure": "a measured one from the Crystallography Open Database"}, "ground_state": {"method": "r²SCAN", "program": "dft", "energy_above_hull_meV_per_atom": 55, "magnetic_order": "none"}, "notes_on_the_results": {"notes": ["The static permittivity is too unsure to count as a result. A vibration at Γ is imaginary, at 399i cm⁻¹, so in r²SCAN the crystal would distort, unless zero-point motion or heat holds it. The ions' response holds only at a minimum. Moving the atoms along the vibration at 399i cm⁻¹ would lower the space group to Cc. From the electrons and the real vibrations alone, the static permittivity would be 6.41 along b, and from 4.86 to 5.27 in the plane of a and c, with a mean of 5.51. That leaves out a polar vibration that came out imaginary or at zero, so a real crystal's value may be far higher for a field along that vibration's dipole.", "The lowest optical vibration's kinetic energy is 85% H and 11% N, and the highest one's 93% H.", "The structure's symmetry forbids piezoelectricity.", "The remaining notes are on the crystal's structure and ground state.", "Another structure of this formula, one from the Materials Project in space group Cc, lies 7 meV per atom below the crystal."]}, "run_times": {"this_property": ["r²SCAN DFPT Γ-point phonons, permittivity and Born charges with their ground state (24 atoms, 30 k-points, further k-points of its own for the field's response): 54 s on 16 vCPUs (AMD EPYC)."]}}